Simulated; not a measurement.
{"formula": "Fe6OF11", "space_group": "Cm", "property": "band gap", "method": {"name": "HSE06, without phonons or spin–orbit coupling", "program": "dft", "known_error": "In our tests on 44 magnetic insulators of 3d metals, HSE06 missed the measured gap, mostly an edge of absorption, by 0.7 eV on average, and was usually too wide."}, "notes": ["The remaining notes are on the crystal's structure and ground state.", "r²SCAN+U can choose the wrong magnetic order, or give one to a crystal that really has none.", "With a U, an order of the d orbitals can distort a crystal far more than it really does."], "values": {"band_gap_eV": 1.97, "gap_type": null, "least_direct_gap_eV": null, "sizes_of_the_largest_moments_within_atomic_spheres_μB": {"Fe": 3.85, "O": 0.18}}, "structure": {"cell": {"a": 6.608, "b": 6.691, "c": 9.795, "beta": 90.44}, "sites": [["Fe", "2a", 0, 0, 0], ["Fe", "2a", 0.0003, 0, 0.6649], ["Fe", "2a", 0.0292, 0, 0.331], ["Fe", "2a", 0.4908, 0, 0.179], ["Fe", "2a", 0.4935, 0, 0.4926], ["Fe", "2a", 0.5043, 0, 0.8347], ["O", "2a", 0.3181, 0, 0.3208], ["F", "2a", 0.3022, 0, 0.6682], ["F", "2a", 0.3076, 0, 0.0087], ["F", "2a", 0.697, 0, 0.0114], ["F", "2a", 0.699, 0, 0.6658], ["F", "2a", 0.7199, 0, 0.316], ["F", "4b", 0.0019, 0.2011, 0.8357], ["F", "4b", 0.0064, 0.2007, 0.4999], ["F", "4b", 0.0112, 0.2069, 0.1595]], "relaxed_in": "r²SCAN+U (U = 2.5 eV on Fe)", "starting_structure": "a calculated one from the Alexandria database"}, "ground_state": {"method": "r²SCAN+U", "program": "dft", "energy_above_hull_meV_per_atom": 21, "band_gap_eV": 1.36, "magnetic_order": "antiferromagnetic"}, "notes_on_the_results": {"notes": ["Whether the gap is direct is left open, since the calculated cell, of 36 atoms, is nearly 6 copies of a smaller one, whose bands it folds together.", "The remaining notes are on the crystal's structure and ground state.", "The crystal's relaxation began in space group Amm2 with 18 atoms in the primitive cell, and didn't keep that symmetry."]}, "run_times": {"this_property": ["HSE06 single point with band energies (36 atoms, 21 k-points, bands at 8 k-points, spin-polarised): 3.6 min on 32 vCPUs (Intel Xeon)."]}}